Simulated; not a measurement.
{"series": "Selective deposition: each inhibitor on Ge(100)-(2×1), with one H on each dimer atom", "what_changes": "the inhibitor", "about": "These values are gathered from the members' own records, and the series may have further members that aren't given here. A pair of members is compared in the methods that have both. The methods disagree on it if two put it in opposite orders, each by more than any stated margin, and it's otherwise too close to tell if one is within that margin. Signs are counted likewise. A percentage is null where the mean size is within the margin. Agreement between methods doesn't show that they're right.", "quantities": [{"quantity": "the whole molecule's adsorption energy, in eV", "methods_and_checks": ["Plane-wave PAW DFT on slabs in the DFT code. Learned potentials proposed the structures, r²SCAN+rVV10 converged them, and any other method is a single point on those. Energies have no zero-point terms. The fastest of the searched reactions is taken for each member, by transition-state theory at 250 °C and 10 Pa, so its sort can change along the series. No rate can exceed the gas's collisions with a site. A star marks what is bound to the surface, and an amorphous face is one small patch, whose sites may not be typical. A product can fall back until its by-product leaves, or until a further step uses it up, which is assumed to take a second. An H atom that splits off an arriving molecule on a metal is assumed not to return. This method's transition states missed our check against measurements: r²SCAN+rVV10 put 18 of 19, mostly of small molecules on silicon and metals, lower against the gas than experiments do, and was off by 0.38 eV on average (76% of their mean size, or 3.7 decades in a rate at 250 °C), and rev-vdW-DF2 by 0.30 eV (59%). A second check judged r²SCAN+rVV10's mean errors by pass marks that we fixed beforehand. Its measurements are mostly of small molecules, and its desorptions mostly of weakly bound ones, near 200 K. The 55 free-energy barriers to desorption from metals were 22% off, mostly too high, which passes, but is no better than guessing one value for all (rev-vdW-DF2 was 30% off, mostly too low, and misses). Without Au and Ag r²SCAN+rVV10's error is 32%, which would miss. The 31 on bare oxides and graphite were 18% off, which passes (rev-vdW-DF2 was 29% off, and misses). The 20 prefactors of desorption were 1.5 decades off, mostly too high, which only just passes, but is no better than guessing one value for all. The 16 free-energy barriers to a first reaction on metals were 26% off, mostly too low, which misses (rev-vdW-DF2 was 26% off, mostly too low, and misses). The 14 free-energy barriers to a layer's decomposition on metals were 51% off, mostly too high, which misses, and is no better than guessing one value for all (rev-vdW-DF2 was 50% off, and misses). The worst was four times too high, in a perfect layer that left its fragments no free site, and 3 more layers gave no value. The 10 chances that a precursor reacts at a collision were 4.2 decades off, too high in 8, which misses, and is no better than guessing one value for all (rev-vdW-DF2 was 4.0 decades off, too high in 8, and misses). About half of those references are our estimates from the dose that saturates a face, whereas the calculation is for its best site. The 12 chances that H₂ or CH₄ reacts at a collision with a metal were 1.6 decades off, too high in 12, which passes (rev-vdW-DF2 was 1.0 decades off, too high in 10, and passes). The 43 full layers' densities were 27% off, which misses. On metals the outcome was right for 42 of 43 molecules that react on heating, and 18 of 27 that leave whole, which misses. Another 5 of its slowest cases hadn't ended. No rate was checked for a precursor of Mo, Ru or Hf, on a native oxide, or for any precursor on a layer. These are calculated steps on ideal slabs, and no forecast of whether or where a film grows, even where the methods agree. A rule that we built on such steps called 22 of 50 published cases of selective deposition rightly (44%), where always saying “no selectivity” gets 25. Our H-terminated Ge(100) is taken to keep all its H, but a dimer's loss of H₂ costs only 1.3 eV on average in r²SCAN+rVV10. So a hot face has some bare dimers, whose reactions are left out, and can outweigh those that are given."], "members": [{"member": "BuSH [butanethiol]", "r²SCAN+rVV10": -0.39, "rev-vdW-DF2": -0.36, "optB88-vdW": -0.5, "HSE06-D3(BJ)": -0.52, "ωB97M-V": -0.49}, {"member": "SiMe₃(NMe₂) [(dimethylamino)trimethylsilane]", "r²SCAN+rVV10": -0.46, "rev-vdW-DF2": -0.44, "optB88-vdW": -0.61, "HSE06-D3(BJ)": -0.59, "ωB97M-V": -0.52}, {"member": "aniline", "r²SCAN+rVV10": -0.39, "rev-vdW-DF2": -0.36, "optB88-vdW": -0.49, "HSE06-D3(BJ)": -0.5, "ωB97M-V": -0.47}], "agreement": {"margin": 0.03, "all methods": {"on_each_member's_sign": {"agree": 3, "disagree": 0}, "on_each_pair's_order": {"agree": 1, "disagree": 0, "too_close_to_tell": 2}}, "rev-vdW-DF2 against r²SCAN+rVV10": {"on_each_member's_sign": {"agree": 3, "disagree": 0}, "on_each_pair's_order": {"agree": 2, "disagree": 0, "too_close_to_tell": 1}, "mean_difference": 0.0267, "mean_absolute_difference_as_percent_of_the_mean_size": 6.5, "mean_absolute_difference_in_changes_between_members_as_percent_of_their_mean_size": 14.3}, "optB88-vdW against r²SCAN+rVV10": {"on_each_member's_sign": {"agree": 3, "disagree": 0}, "on_each_pair's_order": {"agree": 2, "disagree": 0, "too_close_to_tell": 1}, "mean_difference": -0.12, "mean_absolute_difference_as_percent_of_the_mean_size": 29.0, "mean_absolute_difference_in_changes_between_members_as_percent_of_their_mean_size": 71.4}, "HSE06-D3(BJ) against r²SCAN+rVV10": {"on_each_member's_sign": {"agree": 3, "disagree": 0}, "on_each_pair's_order": {"agree": 2, "disagree": 0, "too_close_to_tell": 1}, "mean_difference": -0.123, "mean_absolute_difference_as_percent_of_the_mean_size": 29.8, "mean_absolute_difference_in_changes_between_members_as_percent_of_their_mean_size": 28.6}, "ωB97M-V against r²SCAN+rVV10": {"on_each_member's_sign": {"agree": 3, "disagree": 0}, "on_each_pair's_order": {"agree": 1, "disagree": 0, "too_close_to_tell": 2}, "mean_difference": -0.08, "mean_absolute_difference_as_percent_of_the_mean_size": 19.4, "mean_absolute_difference_in_changes_between_members_as_percent_of_their_mean_size": 57.1}}}, {"quantity": "the energy of the fastest reaction's top, from the reactants, in eV", "methods_and_checks": ["Plane-wave PAW DFT on slabs in the DFT code. Learned potentials proposed the structures, r²SCAN+rVV10 converged them, and any other method is a single point on those. Energies have no zero-point terms. The fastest of the searched reactions is taken for each member, by transition-state theory at 250 °C and 10 Pa, so its sort can change along the series. No rate can exceed the gas's collisions with a site. A star marks what is bound to the surface, and an amorphous face is one small patch, whose sites may not be typical. A product can fall back until its by-product leaves, or until a further step uses it up, which is assumed to take a second. An H atom that splits off an arriving molecule on a metal is assumed not to return. This method's transition states missed our check against measurements: r²SCAN+rVV10 put 18 of 19, mostly of small molecules on silicon and metals, lower against the gas than experiments do, and was off by 0.38 eV on average (76% of their mean size, or 3.7 decades in a rate at 250 °C), and rev-vdW-DF2 by 0.30 eV (59%). A second check judged r²SCAN+rVV10's mean errors by pass marks that we fixed beforehand. Its measurements are mostly of small molecules, and its desorptions mostly of weakly bound ones, near 200 K. The 55 free-energy barriers to desorption from metals were 22% off, mostly too high, which passes, but is no better than guessing one value for all (rev-vdW-DF2 was 30% off, mostly too low, and misses). Without Au and Ag r²SCAN+rVV10's error is 32%, which would miss. The 31 on bare oxides and graphite were 18% off, which passes (rev-vdW-DF2 was 29% off, and misses). The 20 prefactors of desorption were 1.5 decades off, mostly too high, which only just passes, but is no better than guessing one value for all. The 16 free-energy barriers to a first reaction on metals were 26% off, mostly too low, which misses (rev-vdW-DF2 was 26% off, mostly too low, and misses). The 14 free-energy barriers to a layer's decomposition on metals were 51% off, mostly too high, which misses, and is no better than guessing one value for all (rev-vdW-DF2 was 50% off, and misses). The worst was four times too high, in a perfect layer that left its fragments no free site, and 3 more layers gave no value. The 10 chances that a precursor reacts at a collision were 4.2 decades off, too high in 8, which misses, and is no better than guessing one value for all (rev-vdW-DF2 was 4.0 decades off, too high in 8, and misses). About half of those references are our estimates from the dose that saturates a face, whereas the calculation is for its best site. The 12 chances that H₂ or CH₄ reacts at a collision with a metal were 1.6 decades off, too high in 12, which passes (rev-vdW-DF2 was 1.0 decades off, too high in 10, and passes). The 43 full layers' densities were 27% off, which misses. On metals the outcome was right for 42 of 43 molecules that react on heating, and 18 of 27 that leave whole, which misses. Another 5 of its slowest cases hadn't ended. No rate was checked for a precursor of Mo, Ru or Hf, on a native oxide, or for any precursor on a layer. These are calculated steps on ideal slabs, and no forecast of whether or where a film grows, even where the methods agree. A rule that we built on such steps called 22 of 50 published cases of selective deposition rightly (44%), where always saying “no selectivity” gets 25. Our H-terminated Ge(100) is taken to keep all its H, but a dimer's loss of H₂ costs only 1.3 eV on average in r²SCAN+rVV10. So a hot face has some bare dimers, whose reactions are left out, and can outweigh those that are given."], "members": [{"member": "BuSH [butanethiol]", "note": "BuSH → SBu* + H*, by S–H scission.", "r²SCAN+rVV10": 0.95, "rev-vdW-DF2": 0.79, "optB88-vdW": 0.65, "HSE06-D3(BJ)": 0.86, "ωB97M-V": 1.1}, {"member": "SiMe₃(NMe₂) [(dimethylamino)trimethylsilane]", "note": "Ge–H* + SiMe₃(NMe₂) → Ge–SiMe₃* + HNMe₂.", "r²SCAN+rVV10": 0.37, "rev-vdW-DF2": 0.29, "optB88-vdW": 0.15, "HSE06-D3(BJ)": 0.19, "ωB97M-V": 0.42}, {"member": "aniline", "note": "aniline → NHPh* + H*, by N–H scission.", "r²SCAN+rVV10": 0.7, "rev-vdW-DF2": 0.61, "optB88-vdW": 0.49, "HSE06-D3(BJ)": 0.62, "ωB97M-V": 0.74}], "agreement": {"margin": 0.03, "all methods": {"on_each_member's_sign": {"agree": 3, "disagree": 0}, "on_each_pair's_order": {"agree": 3, "disagree": 0}}, "rev-vdW-DF2 against r²SCAN+rVV10": {"on_each_member's_sign": {"agree": 3, "disagree": 0}, "on_each_pair's_order": {"agree": 3, "disagree": 0}, "mean_difference": -0.11, "mean_absolute_difference_as_percent_of_the_mean_size": 16.3, "mean_absolute_difference_in_changes_between_members_as_percent_of_their_mean_size": 13.8}, "optB88-vdW against r²SCAN+rVV10": {"on_each_member's_sign": {"agree": 3, "disagree": 0}, "on_each_pair's_order": {"agree": 3, "disagree": 0}, "mean_difference": -0.243, "mean_absolute_difference_as_percent_of_the_mean_size": 36.1, "mean_absolute_difference_in_changes_between_members_as_percent_of_their_mean_size": 15.5}, "HSE06-D3(BJ) against r²SCAN+rVV10": {"on_each_member's_sign": {"agree": 3, "disagree": 0}, "on_each_pair's_order": {"agree": 3, "disagree": 0}, "mean_difference": -0.117, "mean_absolute_difference_as_percent_of_the_mean_size": 17.3, "mean_absolute_difference_in_changes_between_members_as_percent_of_their_mean_size": 17.2}, "ωB97M-V against r²SCAN+rVV10": {"on_each_member's_sign": {"agree": 3, "disagree": 0}, "on_each_pair's_order": {"agree": 3, "disagree": 0}, "mean_difference": 0.08, "mean_absolute_difference_as_percent_of_the_mean_size": 11.9, "mean_absolute_difference_in_changes_between_members_as_percent_of_their_mean_size": 19.0}}}, {"quantity": "the fastest reaction's barrier from the bound molecule, in eV", "methods_and_checks": ["Plane-wave PAW DFT on slabs in the DFT code. Learned potentials proposed the structures, r²SCAN+rVV10 converged them, and any other method is a single point on those. Energies have no zero-point terms. The fastest of the searched reactions is taken for each member, by transition-state theory at 250 °C and 10 Pa, so its sort can change along the series. No rate can exceed the gas's collisions with a site. A star marks what is bound to the surface, and an amorphous face is one small patch, whose sites may not be typical. A product can fall back until its by-product leaves, or until a further step uses it up, which is assumed to take a second. An H atom that splits off an arriving molecule on a metal is assumed not to return. This method's transition states missed our check against measurements: r²SCAN+rVV10 put 18 of 19, mostly of small molecules on silicon and metals, lower against the gas than experiments do, and was off by 0.38 eV on average (76% of their mean size, or 3.7 decades in a rate at 250 °C), and rev-vdW-DF2 by 0.30 eV (59%). A second check judged r²SCAN+rVV10's mean errors by pass marks that we fixed beforehand. Its measurements are mostly of small molecules, and its desorptions mostly of weakly bound ones, near 200 K. The 55 free-energy barriers to desorption from metals were 22% off, mostly too high, which passes, but is no better than guessing one value for all (rev-vdW-DF2 was 30% off, mostly too low, and misses). Without Au and Ag r²SCAN+rVV10's error is 32%, which would miss. The 31 on bare oxides and graphite were 18% off, which passes (rev-vdW-DF2 was 29% off, and misses). The 20 prefactors of desorption were 1.5 decades off, mostly too high, which only just passes, but is no better than guessing one value for all. The 16 free-energy barriers to a first reaction on metals were 26% off, mostly too low, which misses (rev-vdW-DF2 was 26% off, mostly too low, and misses). The 14 free-energy barriers to a layer's decomposition on metals were 51% off, mostly too high, which misses, and is no better than guessing one value for all (rev-vdW-DF2 was 50% off, and misses). The worst was four times too high, in a perfect layer that left its fragments no free site, and 3 more layers gave no value. The 10 chances that a precursor reacts at a collision were 4.2 decades off, too high in 8, which misses, and is no better than guessing one value for all (rev-vdW-DF2 was 4.0 decades off, too high in 8, and misses). About half of those references are our estimates from the dose that saturates a face, whereas the calculation is for its best site. The 12 chances that H₂ or CH₄ reacts at a collision with a metal were 1.6 decades off, too high in 12, which passes (rev-vdW-DF2 was 1.0 decades off, too high in 10, and passes). The 43 full layers' densities were 27% off, which misses. On metals the outcome was right for 42 of 43 molecules that react on heating, and 18 of 27 that leave whole, which misses. Another 5 of its slowest cases hadn't ended. No rate was checked for a precursor of Mo, Ru or Hf, on a native oxide, or for any precursor on a layer. These are calculated steps on ideal slabs, and no forecast of whether or where a film grows, even where the methods agree. A rule that we built on such steps called 22 of 50 published cases of selective deposition rightly (44%), where always saying “no selectivity” gets 25. Our H-terminated Ge(100) is taken to keep all its H, but a dimer's loss of H₂ costs only 1.3 eV on average in r²SCAN+rVV10. So a hot face has some bare dimers, whose reactions are left out, and can outweigh those that are given."], "members": [{"member": "BuSH [butanethiol]", "note": "BuSH → SBu* + H*, by S–H scission.", "r²SCAN+rVV10": 1.34, "rev-vdW-DF2": 1.15, "optB88-vdW": 1.15, "HSE06-D3(BJ)": 1.38, "ωB97M-V": 1.59}, {"member": "SiMe₃(NMe₂) [(dimethylamino)trimethylsilane]", "note": "Ge–H* + SiMe₃(NMe₂) → Ge–SiMe₃* + HNMe₂.", "r²SCAN+rVV10": 0.83, "rev-vdW-DF2": 0.73, "optB88-vdW": 0.76, "HSE06-D3(BJ)": 0.79, "ωB97M-V": 0.94}, {"member": "aniline", "note": "aniline → NHPh* + H*, by N–H scission.", "r²SCAN+rVV10": 1.09, "rev-vdW-DF2": 0.97, "optB88-vdW": 0.98, "HSE06-D3(BJ)": 1.12, "ωB97M-V": 1.2}], "agreement": {"margin": 0.03, "all methods": {"on_each_member's_sign": {"agree": 3, "disagree": 0}, "on_each_pair's_order": {"agree": 3, "disagree": 0}}, "rev-vdW-DF2 against r²SCAN+rVV10": {"on_each_member's_sign": {"agree": 3, "disagree": 0}, "on_each_pair's_order": {"agree": 3, "disagree": 0}, "mean_difference": -0.137, "mean_absolute_difference_as_percent_of_the_mean_size": 12.6, "mean_absolute_difference_in_changes_between_members_as_percent_of_their_mean_size": 17.6}, "optB88-vdW against r²SCAN+rVV10": {"on_each_member's_sign": {"agree": 3, "disagree": 0}, "on_each_pair's_order": {"agree": 3, "disagree": 0}, "mean_difference": -0.123, "mean_absolute_difference_as_percent_of_the_mean_size": 11.3, "mean_absolute_difference_in_changes_between_members_as_percent_of_their_mean_size": 23.5}, "HSE06-D3(BJ) against r²SCAN+rVV10": {"on_each_member's_sign": {"agree": 3, "disagree": 0}, "on_each_pair's_order": {"agree": 3, "disagree": 0}, "mean_difference": 0.01, "mean_absolute_difference_as_percent_of_the_mean_size": 3.4, "mean_absolute_difference_in_changes_between_members_as_percent_of_their_mean_size": 15.7}, "ωB97M-V against r²SCAN+rVV10": {"on_each_member's_sign": {"agree": 3, "disagree": 0}, "on_each_pair's_order": {"agree": 3, "disagree": 0}, "mean_difference": 0.157, "mean_absolute_difference_as_percent_of_the_mean_size": 14.4, "mean_absolute_difference_in_changes_between_members_as_percent_of_their_mean_size": 27.5}}}, {"quantity": "the fastest reaction's effective free-energy barrier G at 250 °C and 10 Pa, in eV, such that its rate for a site is (kT/h) exp(−G/kT)", "methods_and_checks": ["Plane-wave PAW DFT on slabs in the DFT code. Learned potentials proposed the structures, r²SCAN+rVV10 converged them, and any other method is a single point on those. Energies have no zero-point terms. The fastest of the searched reactions is taken for each member, by transition-state theory at 250 °C and 10 Pa, so its sort can change along the series. No rate can exceed the gas's collisions with a site. A star marks what is bound to the surface, and an amorphous face is one small patch, whose sites may not be typical. A product can fall back until its by-product leaves, or until a further step uses it up, which is assumed to take a second. An H atom that splits off an arriving molecule on a metal is assumed not to return. This method's transition states missed our check against measurements: r²SCAN+rVV10 put 18 of 19, mostly of small molecules on silicon and metals, lower against the gas than experiments do, and was off by 0.38 eV on average (76% of their mean size, or 3.7 decades in a rate at 250 °C), and rev-vdW-DF2 by 0.30 eV (59%). A second check judged r²SCAN+rVV10's mean errors by pass marks that we fixed beforehand. Its measurements are mostly of small molecules, and its desorptions mostly of weakly bound ones, near 200 K. The 55 free-energy barriers to desorption from metals were 22% off, mostly too high, which passes, but is no better than guessing one value for all (rev-vdW-DF2 was 30% off, mostly too low, and misses). Without Au and Ag r²SCAN+rVV10's error is 32%, which would miss. The 31 on bare oxides and graphite were 18% off, which passes (rev-vdW-DF2 was 29% off, and misses). The 20 prefactors of desorption were 1.5 decades off, mostly too high, which only just passes, but is no better than guessing one value for all. The 16 free-energy barriers to a first reaction on metals were 26% off, mostly too low, which misses (rev-vdW-DF2 was 26% off, mostly too low, and misses). The 14 free-energy barriers to a layer's decomposition on metals were 51% off, mostly too high, which misses, and is no better than guessing one value for all (rev-vdW-DF2 was 50% off, and misses). The worst was four times too high, in a perfect layer that left its fragments no free site, and 3 more layers gave no value. The 10 chances that a precursor reacts at a collision were 4.2 decades off, too high in 8, which misses, and is no better than guessing one value for all (rev-vdW-DF2 was 4.0 decades off, too high in 8, and misses). About half of those references are our estimates from the dose that saturates a face, whereas the calculation is for its best site. The 12 chances that H₂ or CH₄ reacts at a collision with a metal were 1.6 decades off, too high in 12, which passes (rev-vdW-DF2 was 1.0 decades off, too high in 10, and passes). The 43 full layers' densities were 27% off, which misses. On metals the outcome was right for 42 of 43 molecules that react on heating, and 18 of 27 that leave whole, which misses. Another 5 of its slowest cases hadn't ended. No rate was checked for a precursor of Mo, Ru or Hf, on a native oxide, or for any precursor on a layer. These are calculated steps on ideal slabs, and no forecast of whether or where a film grows, even where the methods agree. A rule that we built on such steps called 22 of 50 published cases of selective deposition rightly (44%), where always saying “no selectivity” gets 25. Our H-terminated Ge(100) is taken to keep all its H, but a dimer's loss of H₂ costs only 1.3 eV on average in r²SCAN+rVV10. So a hot face has some bare dimers, whose reactions are left out, and can outweigh those that are given."], "members": [{"member": "BuSH [butanethiol]", "note": "BuSH → SBu* + H*, by S–H scission. In r²SCAN+rVV10 that rate is 10^-10.2 s⁻¹.", "r²SCAN+rVV10": 2.41, "rev-vdW-DF2": 2.43, "optB88-vdW": 2.27, "HSE06-D3(BJ)": 2.32, "ωB97M-V": 2.54}, {"member": "SiMe₃(NMe₂) [(dimethylamino)trimethylsilane]", "note": "Ge–H* + SiMe₃(NMe₂) → Ge–SiMe₃* + HNMe₂. In r²SCAN+rVV10 that rate is 10^-7.6 s⁻¹.", "r²SCAN+rVV10": 2.14, "rev-vdW-DF2": 2.07, "optB88-vdW": 1.93, "HSE06-D3(BJ)": 1.97, "ωB97M-V": 2.2}, {"member": "aniline", "note": "aniline → NHPh* + H*, by N–H scission. No value is given, since a reaction is crossed far faster than any lasts, so that the rate would rest on what happens next."}], "agreement": {"margin": 0.05, "all methods": {"on_each_member's_sign": {"agree": 2, "disagree": 0}, "on_each_pair's_order": {"agree": 1, "disagree": 0}}, "rev-vdW-DF2 against r²SCAN+rVV10": {"on_each_member's_sign": {"agree": 2, "disagree": 0}, "on_each_pair's_order": {"agree": 1, "disagree": 0}, "mean_difference": -0.025, "mean_absolute_difference_as_percent_of_the_mean_size": 2.0, "mean_absolute_difference_in_changes_between_members_as_percent_of_their_mean_size": 33.3}, "optB88-vdW against r²SCAN+rVV10": {"on_each_member's_sign": {"agree": 2, "disagree": 0}, "on_each_pair's_order": {"agree": 1, "disagree": 0}, "mean_difference": -0.175, "mean_absolute_difference_as_percent_of_the_mean_size": 7.7, "mean_absolute_difference_in_changes_between_members_as_percent_of_their_mean_size": 25.9}, "HSE06-D3(BJ) against r²SCAN+rVV10": {"on_each_member's_sign": {"agree": 2, "disagree": 0}, "on_each_pair's_order": {"agree": 1, "disagree": 0}, "mean_difference": -0.13, "mean_absolute_difference_as_percent_of_the_mean_size": 5.7, "mean_absolute_difference_in_changes_between_members_as_percent_of_their_mean_size": 29.6}, "ωB97M-V against r²SCAN+rVV10": {"on_each_member's_sign": {"agree": 2, "disagree": 0}, "on_each_pair's_order": {"agree": 1, "disagree": 0}, "mean_difference": 0.095, "mean_absolute_difference_as_percent_of_the_mean_size": 4.2, "mean_absolute_difference_in_changes_between_members_as_percent_of_their_mean_size": 25.9}}}]}